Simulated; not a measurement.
{"material": "amorphous Zr₀.₉Hf₀.₁O₂ on monolayer MoTe₂", "family": "amorphous insulators on monolayer channels", "design": {"channel": "MoTe2", "host": "Zr", "guest": "Hf", "share": 0.1, "nitrogen": 0}, "what": "one cell of amorphous Zr₀.₉Hf₀.₁O₂", "formula": "Hf3Zr30O66", "method": "Quenched from the melt with the learned potential PET-MAD, which also gave the vibrations, and relaxed with its cell in r²SCAN (our DFT code). The gap with vibrations is from one snapshot, so its difference from the gap at rest is noisy. A gap is at Γ. It passes over one filled level for every 20 anions, and up to as many empty ones that are spread over fewer than ten atoms. The optical permittivity is from r²SCAN in VASP.", "check_against_measurements": {"summary": "This method failed its check, against 20 barriers for holes by photoemission on MoS₂ and WS₂ of one or more layers. A change of insulator was 1.31 eV off (root mean square), where 0.5 was allowed and predicting no change gives 1.28. The values were 1.0 eV off, and the worst, one each of TiO₂ and ZnO, 2.5 eV. Three changes of channel on silica were 0.95 eV off, against 0.57. Six conduction edges by internal photoemission were from 0.4 eV too low to 1.4 eV too high. These figures are from before hydrogen was tethered to the anions in the melt. The channel's gap, which the barrier for electrons subtracts, is unchecked, as are the density, the permittivity and the bonds.", "properties": {}}, "caveats": ["By our own rule, a cell is partly crystallised if its cations' strongest Bragg peak is over half a perfect crystal's. Glassy ones have 0.15 to 0.4 of it, and some lie between.", "The hybrid's gaps of these glasses can miss those of real films by about 2 eV either way. Silica's is 9.9 eV against a measured 8.9 (Afanas'ev and Stesmans, 2000)."], "quench_ps": 13.8, "partly_crystallised": false, "density_g_cm3": 5.444, "optical_permittivity_zz": 4.373, "gap_ev": {"r2scan": 4.284, "hse06": 5.358, "dielectric_dependent_pbe0": 5.923, "dielectric_dependent_pbe0_with_vibrations": 5.541}, "cations": {"Hf": {"anions_around": 6.333, "median_bond_angstrom": 2.087}, "Zr": {"anions_around": 6.5, "median_bond_angstrom": 2.135}}, "largest_force_left_ev_angstrom": 0.049, "structure_from_learned_potential": {"lattice_angstrom": [[10.983, 0.0, 0.0], [0.0, 10.983, 0.0], [0.0, 0.0, 10.983]], "sites_fractional": [["O", 0.6569, 0.1673, 0.5824], ["O", 0.3115, 0.6767, 0.0226], ["O", 0.9044, 0.0999, 0.1542], ["Hf", 0.7413, 0.5006, 0.1119], ["Zr", 0.8548, 0.7502, 0.0492], ["O", 0.8224, 0.6606, 0.8845], ["Zr", 0.9573, 0.5152, 0.5224], ["Zr", 0.0073, 0.6719, 0.8117], ["O", 0.1929, 0.1865, 0.7946], ["O", 0.9094, 0.5775, 0.0978], ["Zr", 0.2971, 0.6493, 0.2054], ["O", 0.5688, 0.9451, 0.4832], ["O", 0.8232, 0.8348, 0.703], ["Zr", 0.0278, 0.9799, 0.048], ["O", 0.0595, 0.3569, 0.1067], ["O", 0.6197, 0.4989, 0.2863], ["O", 0.751, 0.1635, 0.3604], ["Zr", 0.4762, 0.9863, 0.6517], ["O", 0.9905, 0.8258, 0.9464], ["O", 0.3764, 0.627, 0.38], ["Zr", 0.084, 0.8151, 0.3024], ["Zr", 0.024, 0.5173, 0.2373], ["O", 0.4126, 0.5642, 0.7893], ["O", 0.2967, 0.6519, 0.616], ["O", 0.4303, 0.1341, 0.5314], ["O", 0.7367, 0.1728, 0.9573], ["O", 0.3446, 0.8812, 0.532], ["O", 0.7755, 0.3289, 0.1745], ["Zr", 0.4389, 0.4597, 0.3558], ["O", 0.2675, 0.8211, 0.2862], ["Zr", 0.7511, 0.4856, 0.8046], ["O", 0.1134, 0.6784, 0.1756], ["Zr", 0.238, 0.3432, 0.1298], ["O", 0.0888, 0.8579, 0.4772], ["Hf", 0.7276, 0.3555, 0.3485], ["Zr", 0.8432, 0.1762, 0.5381], ["Zr", 0.4929, 0.2982, 0.6011], ["O", 0.1179, 0.9927, 0.2204], ["O", 0.2361, 0.2201, 0.2734], ["Zr", 0.9097, 0.8225, 0.548], ["O", 0.641, 0.3445, 0.7466], ["O", 0.8829, 0.0086, 0.4741], ["Zr", 0.0426, 0.1102, 0.7393], ["Zr", 0.3426, 0.2348, 0.8644], ["Zr", 0.571, 0.8585, 0.0963], ["Zr", 0.8251, 0.9959, 0.2886], ["O", 0.644, 0.6192, 0.7331], ["O", 0.3241, 0.3981, 0.9526], ["O", 0.1139, 0.5317, 0.838], ["O", 0.3507, 0.3501, 0.7098], ["O", 0.0377, 0.6957, 0.6339], ["O", 0.7139, 0.6935, 0.1661], ["O", 0.8373, 0.5147, 0.3141], ["O", 0.2117, 0.4799, 0.2606], ["O", 0.8241, 0.3609, 0.5058], ["O", 0.4782, 0.7534, 0.2103], ["Zr", 0.3239, 0.8419, 0.9196], ["Zr", 0.5587, 0.0994, 0.3924], ["O", 0.5528, 0.2921, 0.3832], ["O", 0.0488, 0.1923, 0.5613], ["Zr", 0.2018, 0.824, 0.637], ["O", 0.3085, 0.1825, 0.0479], ["O", 0.4258, 0.957, 0.0521], ["O", 0.2055, 0.9524, 0.0126], ["O", 0.8263, 0.4069, 0.9583], ["O", 0.4061, 0.4832, 0.1589], ["O", 0.575, 0.7101, 0.458], ["O", 0.0318, 0.6345, 0.3869], ["O", 0.859, 0.1564, 0.7211], ["O", 0.9017, 0.5089, 0.7077], ["O", 0.529, 0.4732, 0.5356], ["O", 0.3302, 0.9389, 0.7608], ["O", 0.8306, 0.8189, 0.369], ["O", 0.9323, 0.8674, 0.1767], ["O", 0.5236, 0.8049, 0.6869], ["O", 0.6546, 0.9696, 0.2377], ["O", 0.9949, 0.1223, 0.9312], ["Zr", 0.6804, 0.1596, 0.7904], ["Zr", 0.675, 0.7974, 0.8034], ["O", 0.4827, 0.1614, 0.7681], ["O", 0.0226, 0.3822, 0.3756], ["O", 0.0619, 0.9438, 0.694], ["O", 0.1872, 0.7601, 0.8158], ["Zr", 0.4406, 0.5545, 0.9668], ["O", 0.3349, 0.355, 0.4672], ["Zr", 0.8837, 0.2445, 0.0346], ["Zr", 0.4918, 0.6365, 0.6242], ["Zr", 0.4407, 0.8284, 0.3846], ["Hf", 0.1611, 0.2982, 0.4502], ["O", 0.7236, 0.8647, 0.9826], ["O", 0.6288, 0.9831, 0.7715], ["O", 0.1272, 0.439, 0.5784], ["O", 0.8224, 0.6491, 0.5192], ["Zr", 0.7235, 0.6658, 0.3627], ["O", 0.4227, 0.0125, 0.2991], ["O", 0.5103, 0.7603, 0.9379], ["Zr", 0.2404, 0.5045, 0.715], ["Zr", 0.2902, 0.0432, 0.173], ["O", 0.6187, 0.5168, 0.9791]]}, "structure_after_r2scan": {"lattice_angstrom": [[11.044, -0.093, -0.08], [-0.093, 10.948, -0.129], [-0.08, -0.129, 10.922]], "sites_fractional": [["O", 0.6599, 0.1685, 0.58], ["O", 0.3083, 0.6787, 0.0243], ["O", 0.9098, 0.1009, 0.1563], ["Hf", 0.7357, 0.4976, 0.1101], ["Zr", 0.8528, 0.7492, 0.0516], ["O", 0.8199, 0.661, 0.8851], ["Zr", 0.9561, 0.5215, 0.522], ["Zr", 0.0058, 0.6704, 0.8125], ["O", 0.1946, 0.182, 0.7926], ["O", 0.9031, 0.5771, 0.1013], ["Zr", 0.2941, 0.6465, 0.2066], ["O", 0.5691, 0.9433, 0.4855], ["O", 0.8227, 0.8372, 0.7056], ["Zr", 0.0308, 0.9806, 0.0506], ["O", 0.0543, 0.3569, 0.1013], ["O", 0.62, 0.4941, 0.2807], ["O", 0.7548, 0.1657, 0.3604], ["Zr", 0.4745, 0.9842, 0.6525], ["O", 0.9903, 0.8236, 0.9507], ["O", 0.3807, 0.6207, 0.381], ["Zr", 0.0854, 0.8135, 0.3033], ["Zr", 0.0209, 0.5147, 0.2361], ["O", 0.4137, 0.5656, 0.7883], ["O", 0.2927, 0.6483, 0.6194], ["O", 0.4337, 0.1309, 0.5311], ["O", 0.7381, 0.1679, 0.9588], ["O", 0.3466, 0.8741, 0.5342], ["O", 0.7792, 0.329, 0.1746], ["Zr", 0.4393, 0.453, 0.3521], ["O", 0.2666, 0.8111, 0.2975], ["Zr", 0.7487, 0.4882, 0.8032], ["O", 0.1113, 0.6752, 0.1745], ["Zr", 0.2357, 0.3464, 0.1213], ["O", 0.0906, 0.8593, 0.479], ["Hf", 0.728, 0.3549, 0.3482], ["Zr", 0.8453, 0.1827, 0.5401], ["Zr", 0.4949, 0.2977, 0.6], ["O", 0.1282, 0.9887, 0.2206], ["O", 0.236, 0.222, 0.2603], ["Zr", 0.9128, 0.8298, 0.5522], ["O", 0.638, 0.3449, 0.7445], ["O", 0.885, 0.0133, 0.4763], ["Zr", 0.0403, 0.1093, 0.7416], ["Zr", 0.3453, 0.236, 0.8599], ["Zr", 0.571, 0.8573, 0.0981], ["Zr", 0.8292, 0.997, 0.2905], ["O", 0.6426, 0.6192, 0.7285], ["O", 0.315, 0.4045, 0.9421], ["O", 0.1102, 0.5308, 0.8397], ["O", 0.3512, 0.3475, 0.7048], ["O", 0.0357, 0.6959, 0.6334], ["O", 0.7112, 0.693, 0.1664], ["O", 0.8372, 0.5157, 0.3208], ["O", 0.2084, 0.4785, 0.2573], ["O", 0.8242, 0.3659, 0.5079], ["O", 0.4752, 0.7528, 0.2093], ["Zr", 0.3226, 0.8437, 0.9217], ["Zr", 0.5645, 0.0968, 0.3947], ["O", 0.5533, 0.2884, 0.3793], ["O", 0.0472, 0.1958, 0.5635], ["Zr", 0.2017, 0.8199, 0.6375], ["O", 0.3205, 0.1903, 0.0433], ["O", 0.4294, 0.958, 0.0526], ["O", 0.2074, 0.9608, 0.0085], ["O", 0.8195, 0.4041, 0.9562], ["O", 0.4017, 0.4813, 0.1545], ["O", 0.5777, 0.7105, 0.4581], ["O", 0.0341, 0.6344, 0.387], ["O", 0.8596, 0.1622, 0.7238], ["O", 0.9, 0.5128, 0.7088], ["O", 0.5287, 0.4715, 0.5328], ["O", 0.3295, 0.9366, 0.7619], ["O", 0.8333, 0.8207, 0.3708], ["O", 0.9343, 0.8697, 0.1792], ["O", 0.521, 0.8035, 0.6905], ["O", 0.6571, 0.9686, 0.2419], ["O", 0.997, 0.1208, 0.9329], ["Zr", 0.6818, 0.1613, 0.7903], ["Zr", 0.6757, 0.7991, 0.8027], ["O", 0.4846, 0.1598, 0.7678], ["O", 0.021, 0.3808, 0.3739], ["O", 0.0578, 0.9416, 0.6925], ["O", 0.1842, 0.7597, 0.8173], ["Zr", 0.4395, 0.5604, 0.9669], ["O", 0.3336, 0.3505, 0.4613], ["Zr", 0.8864, 0.2447, 0.0358], ["Zr", 0.488, 0.6366, 0.6198], ["Zr", 0.4419, 0.8266, 0.3848], ["Hf", 0.1567, 0.3031, 0.455], ["O", 0.7229, 0.8632, 0.9858], ["O", 0.631, 0.9843, 0.7688], ["O", 0.1275, 0.4414, 0.58], ["O", 0.8247, 0.6542, 0.521], ["Zr", 0.7245, 0.667, 0.3639], ["O", 0.4236, 0.0111, 0.2994], ["O", 0.5082, 0.7572, 0.9398], ["Zr", 0.2417, 0.5021, 0.7239], ["Zr", 0.2957, 0.053, 0.1704], ["O", 0.6144, 0.515, 0.9765]]}, "run_times": ["r²SCAN and HSE06 on the channel in our DFT code, 2 runs (3 to 12 atoms): 17 to 235 s each on 16 vCPUs (AMD EPYC, Intel Xeon).", "melt, quench and vibrations of the glass with PET-MAD, 6 runs (99 atoms): 2,124 to 2,845 s each on 4 vCPUs (AMD EPYC).", "r²SCAN relaxation of the glass in our DFT code, 6 runs (99 atoms): 138 to 307 s each on 16 vCPUs (AMD EPYC).", "levels of the glass in our DFT code, once with HSE06 and twice with dielectric-dependent PBE0, 6 runs (99 atoms): 221 to 571 s each on 16 vCPUs (AMD EPYC, Intel Xeon).", "melt and quench of the film with PET-MAD, 16 runs (150 atoms): 2,402 to 4,695 s each on 4 vCPUs (AMD EPYC).", "relaxation of the sheet on the film with PET-MAD and D3, 16 runs (186 atoms): 472 to 1,298 s each on 4 vCPUs (AMD EPYC).", "r²SCAN+rVV10 relaxation of the stack in our DFT code, 16 runs (186 atoms): 109 to 322 s each on 16 vCPUs (AMD EPYC, Intel Xeon)."]}